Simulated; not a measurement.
{"series": "one dangling bond's passivants (at H105, a dangling bond on As, backed by two Ga and one As) in a stack of Al₂O₃ on As-terminated GaAs(001), by the passivant", "what_changes": "the passivant", "about": "These values are gathered from the members' own records, and the series may have further members that aren't given here. A pair of members is compared in the methods that have both. The methods disagree on it if two put it in opposite orders, each by more than any stated margin, and it's otherwise too close to tell if one is within that margin. Signs are counted likewise. A percentage is null where the mean size is within the margin. Agreement between methods doesn't show that they're right.", "quantities": [{"quantity": "the binding energy against the free atoms or radicals, in eV, with the Fermi level at mid-gap in GaAs", "methods_and_checks": ["Plane-wave PAW DFT, with waves that fade out about a cutoff of 510 eV and end at 561, the one k-point (¼, ¼, ¼) and 0.01 eV of Gaussian smearing. The meta-GGA r²SCAN and the screened hybrid HSE06 each relaxed all the atoms, at a fixed lattice. The learned potential PET-MAD proposed the forms. Each defect is in its lowest held charge, and a group such as OH is whole unless a note says otherwise. A layer's band edges are calculated apart, in the same functional on a k-mesh, and lined up by the potential at its inner atoms. They are the bulk material's, and lack a thin layer's confinement, though a monolayer's are those of the lone sheet. A crystal's have r²SCAN's shift from spin–orbit coupling, which nothing else has, and a glass's lie in the tails of its bands. Against 10 measured activation energies of H₂'s reaction with dangling bonds and of the H's loss, with zero-point terms, HSE06 was 0.35 eV off on average (16% of their size). That missed our marks, but beat predicting no change between like cases. The others' mean misses were: HISS 0.36 eV (17%), r²SCAN 0.39 eV (18%). At the Si and Ge of a channel, its barriers counted from H₂ in the gas were on average 0.33 eV too low (21%), and its energies to free an H atom 0.48 eV too high (18%). Some of the measured barriers count from H₂ dissolved in the oxide, which could move that first error by 0.1 eV (6%) either way. Those are all in Si, SiGe, SiC or SiO₂, and no other material's, passivant's or step's energy was checked. r²SCAN's anharmonic X–H stretches were on average 2.6% from 12 measured ones, some of them on free surfaces. That failed our check, as it did no better between like cases than predicting no change. Against 10 measured levels of dangling bonds at Si and SiC under SiO₂, HSE06 was 0.58 eV off on average (28% of the gap). That failed our check, as it did no better between like cases than predicting no change. On Si its +1/0 levels were on average 0.31 eV too low (28%), and its 0/−1 levels 0.13 eV too high (12%). On SiC those of a C adatom over a second-layer C, which may not be the measured centre, were 2.01 eV too high (62%). Against 46 measured levels of main-group defects in bulk crystals, placed in the middle of such stacks' channels, HSE06 gave a value for 43, and was 0.13 eV off on average (7% of the gap). That missed our marks, but beat predicting no change between like cases. Against 24 measured levels of transition metals placed likewise, HSE06 was 0.18 eV off on average (13% of the gap). That passed our check. Against 9 measured levels in insulators, which are less surely assigned, HSE06 gave a value for 7, and was 0.54 eV off on average (8% of the insulator's calculated gap), mostly too low. That missed our marks, but beat predicting no change between like cases. Against 36 measured valence offsets at insulators, HSE06 was 0.73 eV off on average (36% of their size), mostly too low. That missed our marks, but beat predicting no change between like cases. HSE06's isotropic hyperfine couplings were a median of 22% from 9 measured ones. That missed our marks, but beat predicting no change between like cases. For Al₂O₃ on As-terminated GaAs(001), the HSE06 barrier for holes from GaAs into amorphous Al₂O₃, as a mean over its interfaces, is 1.01 eV (36%) over the median of 3 laboratories' measurements, which span 0.7 eV. For Al₂O₃ on As-terminated GaAs(001), the HSE06 barrier for electrons from the valence edge of GaAs into amorphous Al₂O₃, as a mean over its interfaces, is 1.87 eV (54%) under the median of 2 laboratories' measurements. On Al₂O₃ on As-terminated GaAs(001): Its faces' As was allowed to bond to the film's metal but not to O, which sets a large dipole. Eight As atoms there are threefold. In HSE06 the film's bands, and probably its defects' levels with them, lie 1.0 eV lower against the channel than on a cation-terminated (001) face, and the barrier for electrons is 0.4 eV in place of 1.4. Measured barriers are nearer the latter."], "members": [{"member": "Cl", "note": "At mid-gap HSE06 has the charge −1 when bare, and −2 with the passivant. The stack was built round an H atom at this site, so a larger passivant may have less room than one that was there as the insulator grew. In HSE06 the passivant isn't only a cap, as it also bonds to other atoms: in charge 0, Al210. Such a charge's energies aren't those of one bond. In HSE06's charge −1 the passivant has left the defect's own atoms, and bonds to Al206. In HSE06's charge −2 the passivant has left the defect's own atoms, and bonds to Al206. With the passivant: In HSE06's charge −1 and −2 every held start rebonded, so that the defect left the site at which it was made, or spread into the glass. A level to a charge that stayed includes that rearrangement, which needn't be undone when the carrier returns. With the passivant: In r²SCAN charge 0 lies 0.29 eV lower, by its relaxation alone, once the defect has moved to a site nearby, which isn't counted here.", "HSE06": 2.42, "HISS": 2.47, "r²SCAN": 2.61}, {"member": "F", "note": "At mid-gap HSE06 has the charge −1 when bare, and −1 with the passivant. The stack was built round an H atom at this site, so a larger passivant may have less room than one that was there as the insulator grew. In HSE06 the passivant isn't only a cap, as it also bonds to other atoms: in charge 0, Al210. Such a charge's energies aren't those of one bond. In HSE06's charge −1 the passivant has left the defect's own atoms, and bonds to Al210. In HSE06's charge −2 the passivant has left the defect's own atoms, and bonds to Al210. With the passivant: In HSE06's charge −1 and −2 every held start rebonded, so that the defect left the site at which it was made, or spread into the glass. A level to a charge that stayed includes that rearrangement, which needn't be undone when the carrier returns.", "HSE06": 3.71, "HISS": 3.91, "r²SCAN": 3.97}, {"member": "H", "note": "At mid-gap HSE06 has the charge −1 when bare, and 0 with the passivant. ", "HSE06": 1.89, "HISS": 1.93, "r²SCAN": 1.89}, {"member": "OH", "note": "At mid-gap HSE06 has the charge −1 when bare, and 0 with the passivant. The stack was built round an H atom at this site, so a larger passivant may have less room than one that was there as the insulator grew. In HSE06 the passivant isn't only a cap, as it also bonds to other atoms: in charge 0, Al210. Such a charge's energies aren't those of one bond. In HSE06's charge −1 the passivant has left the defect's own atoms, and bonds to Al210. In HSE06's charge −2 the passivant has left the defect's own atoms, and bonds to Al210. With the passivant: In HSE06's charge −1 and −2 every held start rebonded, so that the defect left the site at which it was made, or spread into the glass. A level to a charge that stayed includes that rearrangement, which needn't be undone when the carrier returns.", "HSE06": 3.0, "HISS": 3.11, "r²SCAN": 3.13}], "agreement": {"margin": 0.05, "all methods": {"on_each_member's_sign": {"agree": 4, "disagree": 0}, "on_each_pair's_order": {"agree": 6, "disagree": 0}}, "HISS against HSE06": {"on_each_member's_sign": {"agree": 4, "disagree": 0}, "on_each_pair's_order": {"agree": 6, "disagree": 0}, "mean_difference": 0.1, "mean_absolute_difference_as_percent_of_the_mean_size": 3.6, "mean_absolute_difference_in_changes_between_members_as_percent_of_their_mean_size": 8.9}, "r²SCAN against HSE06": {"on_each_member's_sign": {"agree": 4, "disagree": 0}, "on_each_pair's_order": {"agree": 6, "disagree": 0}, "mean_difference": 0.145, "mean_absolute_difference_as_percent_of_the_mean_size": 5.3, "mean_absolute_difference_in_changes_between_members_as_percent_of_their_mean_size": 13.9}}}, {"quantity": "the energy that passivation takes up, in eV, with atoms exchanged with their elements and the Fermi level at mid-gap in GaAs", "methods_and_checks": ["Plane-wave PAW DFT, with waves that fade out about a cutoff of 510 eV and end at 561, the one k-point (¼, ¼, ¼) and 0.01 eV of Gaussian smearing. The meta-GGA r²SCAN and the screened hybrid HSE06 each relaxed all the atoms, at a fixed lattice. The learned potential PET-MAD proposed the forms. Each defect is in its lowest held charge, and a group such as OH is whole unless a note says otherwise. A layer's band edges are calculated apart, in the same functional on a k-mesh, and lined up by the potential at its inner atoms. They are the bulk material's, and lack a thin layer's confinement, though a monolayer's are those of the lone sheet. A crystal's have r²SCAN's shift from spin–orbit coupling, which nothing else has, and a glass's lie in the tails of its bands. Against 10 measured activation energies of H₂'s reaction with dangling bonds and of the H's loss, with zero-point terms, HSE06 was 0.35 eV off on average (16% of their size). That missed our marks, but beat predicting no change between like cases. The others' mean misses were: HISS 0.36 eV (17%), r²SCAN 0.39 eV (18%). At the Si and Ge of a channel, its barriers counted from H₂ in the gas were on average 0.33 eV too low (21%), and its energies to free an H atom 0.48 eV too high (18%). Some of the measured barriers count from H₂ dissolved in the oxide, which could move that first error by 0.1 eV (6%) either way. Those are all in Si, SiGe, SiC or SiO₂, and no other material's, passivant's or step's energy was checked. r²SCAN's anharmonic X–H stretches were on average 2.6% from 12 measured ones, some of them on free surfaces. That failed our check, as it did no better between like cases than predicting no change. Against 10 measured levels of dangling bonds at Si and SiC under SiO₂, HSE06 was 0.58 eV off on average (28% of the gap). That failed our check, as it did no better between like cases than predicting no change. On Si its +1/0 levels were on average 0.31 eV too low (28%), and its 0/−1 levels 0.13 eV too high (12%). On SiC those of a C adatom over a second-layer C, which may not be the measured centre, were 2.01 eV too high (62%). Against 46 measured levels of main-group defects in bulk crystals, placed in the middle of such stacks' channels, HSE06 gave a value for 43, and was 0.13 eV off on average (7% of the gap). That missed our marks, but beat predicting no change between like cases. Against 24 measured levels of transition metals placed likewise, HSE06 was 0.18 eV off on average (13% of the gap). That passed our check. Against 9 measured levels in insulators, which are less surely assigned, HSE06 gave a value for 7, and was 0.54 eV off on average (8% of the insulator's calculated gap), mostly too low. That missed our marks, but beat predicting no change between like cases. Against 36 measured valence offsets at insulators, HSE06 was 0.73 eV off on average (36% of their size), mostly too low. That missed our marks, but beat predicting no change between like cases. HSE06's isotropic hyperfine couplings were a median of 22% from 9 measured ones. That missed our marks, but beat predicting no change between like cases. For Al₂O₃ on As-terminated GaAs(001), the HSE06 barrier for holes from GaAs into amorphous Al₂O₃, as a mean over its interfaces, is 1.01 eV (36%) over the median of 3 laboratories' measurements, which span 0.7 eV. For Al₂O₃ on As-terminated GaAs(001), the HSE06 barrier for electrons from the valence edge of GaAs into amorphous Al₂O₃, as a mean over its interfaces, is 1.87 eV (54%) under the median of 2 laboratories' measurements. On Al₂O₃ on As-terminated GaAs(001): Its faces' As was allowed to bond to the film's metal but not to O, which sets a large dipole. Eight As atoms there are threefold. In HSE06 the film's bands, and probably its defects' levels with them, lie 1.0 eV lower against the channel than on a cation-terminated (001) face, and the barrier for electrons is 0.4 eV in place of 1.4. Measured barriers are nearer the latter."], "members": [{"member": "Cl", "note": "At mid-gap HSE06 has the charge −1 when bare, and −2 with the passivant. The stack was built round an H atom at this site, so a larger passivant may have less room than one that was there as the insulator grew. In HSE06 the passivant isn't only a cap, as it also bonds to other atoms: in charge 0, Al210. Such a charge's energies aren't those of one bond. In HSE06's charge −1 the passivant has left the defect's own atoms, and bonds to Al206. In HSE06's charge −2 the passivant has left the defect's own atoms, and bonds to Al206. With the passivant: In HSE06's charge −1 and −2 every held start rebonded, so that the defect left the site at which it was made, or spread into the glass. A level to a charge that stayed includes that rearrangement, which needn't be undone when the carrier returns. With the passivant: In r²SCAN charge 0 lies 0.29 eV lower, by its relaxation alone, once the defect has moved to a site nearby, which isn't counted here.", "HSE06": -1.12, "HISS": -1.26, "r²SCAN": -1.32}, {"member": "F", "note": "At mid-gap HSE06 has the charge −1 when bare, and −1 with the passivant. The stack was built round an H atom at this site, so a larger passivant may have less room than one that was there as the insulator grew. In HSE06 the passivant isn't only a cap, as it also bonds to other atoms: in charge 0, Al210. Such a charge's energies aren't those of one bond. In HSE06's charge −1 the passivant has left the defect's own atoms, and bonds to Al210. In HSE06's charge −2 the passivant has left the defect's own atoms, and bonds to Al210. With the passivant: In HSE06's charge −1 and −2 every held start rebonded, so that the defect left the site at which it was made, or spread into the glass. A level to a charge that stayed includes that rearrangement, which needn't be undone when the carrier returns.", "HSE06": -2.93, "HISS": -3.26, "r²SCAN": -3.11}, {"member": "H", "note": "At mid-gap HSE06 has the charge −1 when bare, and 0 with the passivant. ", "HSE06": 0.37, "HISS": 0.33, "r²SCAN": 0.44}, {"member": "O in place of the As", "note": "At mid-gap HSE06 has the charge −1 when bare, and 0 with the passivant. ", "HSE06": -0.25, "HISS": -0.06, "r²SCAN": -0.29}, {"member": "OH", "note": "At mid-gap HSE06 has the charge −1 when bare, and 0 with the passivant. The stack was built round an H atom at this site, so a larger passivant may have less room than one that was there as the insulator grew. In HSE06 the passivant isn't only a cap, as it also bonds to other atoms: in charge 0, Al210. Such a charge's energies aren't those of one bond. In HSE06's charge −1 the passivant has left the defect's own atoms, and bonds to Al210. In HSE06's charge −2 the passivant has left the defect's own atoms, and bonds to Al210. With the passivant: In HSE06's charge −1 and −2 every held start rebonded, so that the defect left the site at which it was made, or spread into the glass. A level to a charge that stayed includes that rearrangement, which needn't be undone when the carrier returns.", "HSE06": -2.61, "HISS": -2.88, "r²SCAN": -2.68}], "agreement": {"margin": 0.05, "all methods": {"on_each_member's_sign": {"agree": 5, "disagree": 0}, "on_each_pair's_order": {"agree": 10, "disagree": 0}}, "HISS against HSE06": {"on_each_member's_sign": {"agree": 5, "disagree": 0}, "on_each_pair's_order": {"agree": 10, "disagree": 0}, "mean_difference": -0.118, "mean_absolute_difference_as_percent_of_the_mean_size": 13.3, "mean_absolute_difference_in_changes_between_members_as_percent_of_their_mean_size": 14.2}, "r²SCAN against HSE06": {"on_each_member's_sign": {"agree": 5, "disagree": 0}, "on_each_pair's_order": {"agree": 10, "disagree": 0}, "mean_difference": -0.084, "mean_absolute_difference_as_percent_of_the_mean_size": 7.7, "mean_absolute_difference_in_changes_between_members_as_percent_of_their_mean_size": 7.6}}}, {"quantity": "the level 0/−1 with the passivant, in eV over the valence edge of GaAs", "methods_and_checks": ["Plane-wave PAW DFT, with waves that fade out about a cutoff of 510 eV and end at 561, the one k-point (¼, ¼, ¼) and 0.01 eV of Gaussian smearing. The meta-GGA r²SCAN and the screened hybrid HSE06 each relaxed all the atoms, at a fixed lattice. The learned potential PET-MAD proposed the forms. Each defect is in its lowest held charge, and a group such as OH is whole unless a note says otherwise. A layer's band edges are calculated apart, in the same functional on a k-mesh, and lined up by the potential at its inner atoms. They are the bulk material's, and lack a thin layer's confinement, though a monolayer's are those of the lone sheet. A crystal's have r²SCAN's shift from spin–orbit coupling, which nothing else has, and a glass's lie in the tails of its bands. Against 10 measured activation energies of H₂'s reaction with dangling bonds and of the H's loss, with zero-point terms, HSE06 was 0.35 eV off on average (16% of their size). That missed our marks, but beat predicting no change between like cases. The others' mean misses were: HISS 0.36 eV (17%), r²SCAN 0.39 eV (18%). At the Si and Ge of a channel, its barriers counted from H₂ in the gas were on average 0.33 eV too low (21%), and its energies to free an H atom 0.48 eV too high (18%). Some of the measured barriers count from H₂ dissolved in the oxide, which could move that first error by 0.1 eV (6%) either way. Those are all in Si, SiGe, SiC or SiO₂, and no other material's, passivant's or step's energy was checked. r²SCAN's anharmonic X–H stretches were on average 2.6% from 12 measured ones, some of them on free surfaces. That failed our check, as it did no better between like cases than predicting no change. Against 10 measured levels of dangling bonds at Si and SiC under SiO₂, HSE06 was 0.58 eV off on average (28% of the gap). That failed our check, as it did no better between like cases than predicting no change. On Si its +1/0 levels were on average 0.31 eV too low (28%), and its 0/−1 levels 0.13 eV too high (12%). On SiC those of a C adatom over a second-layer C, which may not be the measured centre, were 2.01 eV too high (62%). Against 46 measured levels of main-group defects in bulk crystals, placed in the middle of such stacks' channels, HSE06 gave a value for 43, and was 0.13 eV off on average (7% of the gap). That missed our marks, but beat predicting no change between like cases. Against 24 measured levels of transition metals placed likewise, HSE06 was 0.18 eV off on average (13% of the gap). That passed our check. Against 9 measured levels in insulators, which are less surely assigned, HSE06 gave a value for 7, and was 0.54 eV off on average (8% of the insulator's calculated gap), mostly too low. That missed our marks, but beat predicting no change between like cases. Against 36 measured valence offsets at insulators, HSE06 was 0.73 eV off on average (36% of their size), mostly too low. That missed our marks, but beat predicting no change between like cases. HSE06's isotropic hyperfine couplings were a median of 22% from 9 measured ones. That missed our marks, but beat predicting no change between like cases. For Al₂O₃ on As-terminated GaAs(001), the HSE06 barrier for holes from GaAs into amorphous Al₂O₃, as a mean over its interfaces, is 1.01 eV (36%) over the median of 3 laboratories' measurements, which span 0.7 eV. For Al₂O₃ on As-terminated GaAs(001), the HSE06 barrier for electrons from the valence edge of GaAs into amorphous Al₂O₃, as a mean over its interfaces, is 1.87 eV (54%) under the median of 2 laboratories' measurements. On Al₂O₃ on As-terminated GaAs(001): Its faces' As was allowed to bond to the film's metal but not to O, which sets a large dipole. Eight As atoms there are threefold. In HSE06 the film's bands, and probably its defects' levels with them, lie 1.0 eV lower against the channel than on a cation-terminated (001) face, and the barrier for electrons is 0.4 eV in place of 1.4. Measured barriers are nearer the latter."], "members": [{"member": "Cl", "note": "The stack was built round an H atom at this site, so a larger passivant may have less room than one that was there as the insulator grew. In HSE06 the passivant isn't only a cap, as it also bonds to other atoms: in charge 0, Al210. Such a charge's energies aren't those of one bond. In HSE06's charge −1 the passivant has left the defect's own atoms, and bonds to Al206. In HSE06's charge −2 the passivant has left the defect's own atoms, and bonds to Al206. With the passivant: In HSE06's charge −1 and −2 every held start rebonded, so that the defect left the site at which it was made, or spread into the glass. A level to a charge that stayed includes that rearrangement, which needn't be undone when the carrier returns. With the passivant: In r²SCAN charge 0 lies 0.29 eV lower, by its relaxation alone, once the defect has moved to a site nearby, which isn't counted here.", "HSE06": -0.13, "HISS": 0.02, "TASK": -0.56, "r²SCAN": -0.43}, {"member": "F", "note": "The stack was built round an H atom at this site, so a larger passivant may have less room than one that was there as the insulator grew. In HSE06 the passivant isn't only a cap, as it also bonds to other atoms: in charge 0, Al210. Such a charge's energies aren't those of one bond. In HSE06's charge −1 the passivant has left the defect's own atoms, and bonds to Al210. In HSE06's charge −2 the passivant has left the defect's own atoms, and bonds to Al210. With the passivant: In HSE06's charge −1 and −2 every held start rebonded, so that the defect left the site at which it was made, or spread into the glass. A level to a charge that stayed includes that rearrangement, which needn't be undone when the carrier returns.", "HSE06": 0.53, "HISS": 0.6, "TASK": 0.35, "r²SCAN": 0.27}, {"member": "OH", "note": "In HSE06 these two charges are never the lowest together. The stack was built round an H atom at this site, so a larger passivant may have less room than one that was there as the insulator grew. In HSE06 the passivant isn't only a cap, as it also bonds to other atoms: in charge 0, Al210. Such a charge's energies aren't those of one bond. In HSE06's charge −1 the passivant has left the defect's own atoms, and bonds to Al210. In HSE06's charge −2 the passivant has left the defect's own atoms, and bonds to Al210. With the passivant: In HSE06's charge −1 and −2 every held start rebonded, so that the defect left the site at which it was made, or spread into the glass. A level to a charge that stayed includes that rearrangement, which needn't be undone when the carrier returns.", "HSE06": 1.26, "HISS": 1.44, "TASK": 1.35, "r²SCAN": 0.98}], "agreement": {"margin": 0.05, "HISS against HSE06": {"on_each_member's_sign": {"agree": 2, "disagree": 0, "too_close_to_tell": 1}, "on_each_pair's_order": {"agree": 3, "disagree": 0}, "mean_difference": 0.133, "mean_absolute_difference_as_percent_of_the_mean_size": 20.8, "mean_absolute_difference_in_changes_between_members_as_percent_of_their_mean_size": 7.9}, "TASK against HSE06": {"on_each_member's_sign": {"agree": 3, "disagree": 0}, "on_each_pair's_order": {"agree": 3, "disagree": 0}, "mean_difference": -0.173, "mean_absolute_difference_as_percent_of_the_mean_size": 36.5, "mean_absolute_difference_in_changes_between_members_as_percent_of_their_mean_size": 37.4}, "r²SCAN against HSE06": {"on_each_member's_sign": {"agree": 3, "disagree": 0}, "on_each_pair's_order": {"agree": 3, "disagree": 0}, "mean_difference": -0.28, "mean_absolute_difference_as_percent_of_the_mean_size": 43.8, "mean_absolute_difference_in_changes_between_members_as_percent_of_their_mean_size": 2.9}}}, {"quantity": "the level −1/−2 with the passivant, in eV over the valence edge of GaAs", "methods_and_checks": ["Plane-wave PAW DFT, with waves that fade out about a cutoff of 510 eV and end at 561, the one k-point (¼, ¼, ¼) and 0.01 eV of Gaussian smearing. The meta-GGA r²SCAN and the screened hybrid HSE06 each relaxed all the atoms, at a fixed lattice. The learned potential PET-MAD proposed the forms. Each defect is in its lowest held charge, and a group such as OH is whole unless a note says otherwise. A layer's band edges are calculated apart, in the same functional on a k-mesh, and lined up by the potential at its inner atoms. They are the bulk material's, and lack a thin layer's confinement, though a monolayer's are those of the lone sheet. A crystal's have r²SCAN's shift from spin–orbit coupling, which nothing else has, and a glass's lie in the tails of its bands. Against 10 measured activation energies of H₂'s reaction with dangling bonds and of the H's loss, with zero-point terms, HSE06 was 0.35 eV off on average (16% of their size). That missed our marks, but beat predicting no change between like cases. The others' mean misses were: HISS 0.36 eV (17%), r²SCAN 0.39 eV (18%). At the Si and Ge of a channel, its barriers counted from H₂ in the gas were on average 0.33 eV too low (21%), and its energies to free an H atom 0.48 eV too high (18%). Some of the measured barriers count from H₂ dissolved in the oxide, which could move that first error by 0.1 eV (6%) either way. Those are all in Si, SiGe, SiC or SiO₂, and no other material's, passivant's or step's energy was checked. r²SCAN's anharmonic X–H stretches were on average 2.6% from 12 measured ones, some of them on free surfaces. That failed our check, as it did no better between like cases than predicting no change. Against 10 measured levels of dangling bonds at Si and SiC under SiO₂, HSE06 was 0.58 eV off on average (28% of the gap). That failed our check, as it did no better between like cases than predicting no change. On Si its +1/0 levels were on average 0.31 eV too low (28%), and its 0/−1 levels 0.13 eV too high (12%). On SiC those of a C adatom over a second-layer C, which may not be the measured centre, were 2.01 eV too high (62%). Against 46 measured levels of main-group defects in bulk crystals, placed in the middle of such stacks' channels, HSE06 gave a value for 43, and was 0.13 eV off on average (7% of the gap). That missed our marks, but beat predicting no change between like cases. Against 24 measured levels of transition metals placed likewise, HSE06 was 0.18 eV off on average (13% of the gap). That passed our check. Against 9 measured levels in insulators, which are less surely assigned, HSE06 gave a value for 7, and was 0.54 eV off on average (8% of the insulator's calculated gap), mostly too low. That missed our marks, but beat predicting no change between like cases. Against 36 measured valence offsets at insulators, HSE06 was 0.73 eV off on average (36% of their size), mostly too low. That missed our marks, but beat predicting no change between like cases. HSE06's isotropic hyperfine couplings were a median of 22% from 9 measured ones. That missed our marks, but beat predicting no change between like cases. For Al₂O₃ on As-terminated GaAs(001), the HSE06 barrier for holes from GaAs into amorphous Al₂O₃, as a mean over its interfaces, is 1.01 eV (36%) over the median of 3 laboratories' measurements, which span 0.7 eV. For Al₂O₃ on As-terminated GaAs(001), the HSE06 barrier for electrons from the valence edge of GaAs into amorphous Al₂O₃, as a mean over its interfaces, is 1.87 eV (54%) under the median of 2 laboratories' measurements. On Al₂O₃ on As-terminated GaAs(001): Its faces' As was allowed to bond to the film's metal but not to O, which sets a large dipole. Eight As atoms there are threefold. In HSE06 the film's bands, and probably its defects' levels with them, lie 1.0 eV lower against the channel than on a cation-terminated (001) face, and the barrier for electrons is 0.4 eV in place of 1.4. Measured barriers are nearer the latter."], "members": [{"member": "Cl", "note": "The stack was built round an H atom at this site, so a larger passivant may have less room than one that was there as the insulator grew. In HSE06 the passivant isn't only a cap, as it also bonds to other atoms: in charge 0, Al210. Such a charge's energies aren't those of one bond. In HSE06's charge −1 the passivant has left the defect's own atoms, and bonds to Al206. In HSE06's charge −2 the passivant has left the defect's own atoms, and bonds to Al206. With the passivant: In HSE06's charge −1 and −2 every held start rebonded, so that the defect left the site at which it was made, or spread into the glass. A level to a charge that stayed includes that rearrangement, which needn't be undone when the carrier returns. With the passivant: In r²SCAN charge 0 lies 0.29 eV lower, by its relaxation alone, once the defect has moved to a site nearby, which isn't counted here.", "HSE06": 0.33, "HISS": 0.54, "TASK": 0.11, "r²SCAN": 0.16}, {"member": "F", "note": "The stack was built round an H atom at this site, so a larger passivant may have less room than one that was there as the insulator grew. In HSE06 the passivant isn't only a cap, as it also bonds to other atoms: in charge 0, Al210. Such a charge's energies aren't those of one bond. In HSE06's charge −1 the passivant has left the defect's own atoms, and bonds to Al210. In HSE06's charge −2 the passivant has left the defect's own atoms, and bonds to Al210. With the passivant: In HSE06's charge −1 and −2 every held start rebonded, so that the defect left the site at which it was made, or spread into the glass. A level to a charge that stayed includes that rearrangement, which needn't be undone when the carrier returns.", "HSE06": 0.96, "HISS": 1.18, "TASK": 0.95, "r²SCAN": 0.73}, {"member": "OH", "note": "In HSE06 these two charges are never the lowest together. The stack was built round an H atom at this site, so a larger passivant may have less room than one that was there as the insulator grew. In HSE06 the passivant isn't only a cap, as it also bonds to other atoms: in charge 0, Al210. Such a charge's energies aren't those of one bond. In HSE06's charge −1 the passivant has left the defect's own atoms, and bonds to Al210. In HSE06's charge −2 the passivant has left the defect's own atoms, and bonds to Al210. With the passivant: In HSE06's charge −1 and −2 every held start rebonded, so that the defect left the site at which it was made, or spread into the glass. A level to a charge that stayed includes that rearrangement, which needn't be undone when the carrier returns.", "HSE06": 1.16, "HISS": 1.38, "TASK": 1.11, "r²SCAN": 0.93}], "agreement": {"margin": 0.05, "HISS against HSE06": {"on_each_member's_sign": {"agree": 3, "disagree": 0}, "on_each_pair's_order": {"agree": 3, "disagree": 0}, "mean_difference": 0.217, "mean_absolute_difference_as_percent_of_the_mean_size": 26.5, "mean_absolute_difference_in_changes_between_members_as_percent_of_their_mean_size": 1.2}, "TASK against HSE06": {"on_each_member's_sign": {"agree": 3, "disagree": 0}, "on_each_pair's_order": {"agree": 3, "disagree": 0}, "mean_difference": -0.0933, "mean_absolute_difference_as_percent_of_the_mean_size": 11.4, "mean_absolute_difference_in_changes_between_members_as_percent_of_their_mean_size": 25.3}, "r²SCAN against HSE06": {"on_each_member's_sign": {"agree": 3, "disagree": 0}, "on_each_pair's_order": {"agree": 3, "disagree": 0}, "mean_difference": -0.21, "mean_absolute_difference_as_percent_of_the_mean_size": 25.7, "mean_absolute_difference_in_changes_between_members_as_percent_of_their_mean_size": 7.2}}}]}